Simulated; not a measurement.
{"formula": "TaNi3", "space_group": "P2_1/m", "property": "relaxed structure and ground state", "method": {"name": "PBEsol", "program": "dft", "in_general": "The crystal is relaxed with density functional theory in a plane-wave PAW code, using PBEsol, a GGA functional, with spin. DFT starts from a learned potential's guess (PET-MAD or PET-OMat) where that lies near the starting structure, and from the starting structure too where the guess goes far. A few collinear magnetic orders are tried wherever a moment survives, and the relaxation keeps the starting symmetry unless such an order lowers it. All this is at 0 K, for perfectly ordered crystals, without zero-point energy, spin–orbit coupling, a Hubbard U or long-range dispersion forces."}, "values": {"volume_Å3_per_atom": 11.89, "density_g_per_cm3": 12.46, "formation_energy_eV_per_atom": -0.387, "band_gap_eV": 0.0, "magnetic_order": "none"}, "structure": {"cell": {"a": 4.487, "b": 5.058, "c": 8.537, "beta": 100.84}, "sites": [["Ta", "2e", 0.1128, 0.25, 0.378], ["Ta", "2e", 0.2897, 0.25, 0.8726], ["Ni", "2e", 0.7015, 0.25, 0.1266], ["Ni", "2e", 0.8661, 0.25, 0.6238], ["Ni", "4f", 0.2054, 0.0012, 0.1234], ["Ni", "4f", 0.3858, 0.5024, 0.6266]], "relaxed_in": "PBEsol", "starting_structure": "a calculated one from the Materials Project", "before_relaxation": {"space_group": "P2_1/m", "cell": {"a": 4.5, "b": 5.078, "c": 8.564, "beta": 100.88}, "sites": [["Ta", "2e", 0.1125, 0.25, 0.3782], ["Ta", "2e", 0.2895, 0.25, 0.8725], ["Ni", "2e", 0.7021, 0.25, 0.1266], ["Ni", "2e", 0.8658, 0.25, 0.6238], ["Ni", "4f", 0.2058, 0.0013, 0.1232], ["Ni", "4f", 0.3859, 0.5026, 0.6267]]}}, "notes_on_the_results": {"notes": ["Relaxed TaNi₃: space group P2_1/m, 16 atoms in the primitive cell, 11.89 Å³ per atom, 12.46 g/cm³", "Neighbours: Ta1 has 12 Ni at 2.53 to 2.61 Å [anticuboctahedron]. Ta2 has 12 Ni at 2.53 to 2.59 Å [cuboctahedron]. Ni1 has 4 Ta (2 at 2.53, 1 at 2.55 and 1 at 2.57 Å) and 8 Ni at 2.54 to 2.59 Å [cuboctahedron]. Ni2 has 8 Ni at 2.51 to 2.66 Å and 4 Ta (2 at 2.53, 1 at 2.55 and 1 at 2.57 Å) [anticuboctahedron]. Ni3 has 8 Ni at 2.52 to 2.59 Å and 4 Ta (2 at 2.57, 1 at 2.59 and 1 at 2.61 Å) [cuboctahedron]. Ni4 has 8 Ni at 2.50 to 2.66 Å and 4 Ta (2 at 2.56 and 2 at 2.58 Å) [anticuboctahedron]. The shortest Ta–Ta distance is 3.54 Å.", "Formation energy: −0.387 eV per atom, from bcc Ta (space group Im-3m) and ferromagnetic fcc Ni (space group Fm-3m).", "Magnetism: no moments. No lower state came from starting with parallel spins.", "Band gap (PBEsol): none, so it is a metal. The density of states at the Fermi level, averaged over about 0.1 eV, is 0.47 per eV per atom."]}, "run_times": {"this_calculation": ["PBEsol single point, 2 runs (16 atoms): 8 s (168 k-points, light settings) and 16 s (48 k-points, spin-polarised) on 4 vCPUs (AMD EPYC).", "PBEsol single point, 3 runs (16 atoms): from 13 s (168 k-points, spin-polarised, light settings) to 35 s (440 k-points) on 16 vCPUs (AMD EPYC), summing to 67 s.", "PBEsol relaxation (16 atoms, 192 k-points, 5 steps): 10 s on 16 vCPUs (AMD EPYC).", "PBEsol single point with band energies (16 atoms, 270 k-points, bands at 354 k-points): 58 s on 16 vCPUs (AMD EPYC).", "Together these used 38 vCPU-minutes."]}}